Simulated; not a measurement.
{"formula": "BaZnTeO5", "space_group": "C2/c", "property": "lattice thermal conductivity", "of": {"temperature_K": 300}, "method": {"name": "harmonic phonons by finite displacements in r²SCAN", "program": "Our DFT code for the forces and phonopy 4.13 for the interpolation, with our own scripts for the force constants and sums", "known_error": "In our tests of r²SCAN, 11 of 136 crystals with a measured structure had an imaginary mode, and in 7 crystals whose lowest mode was at 20i to 73i cm⁻¹, VASP's lay within 9 cm⁻¹ of it."}, "notes": ["The values leave out spin–orbit coupling.", "The remaining notes are on the crystal's structure and ground state.", "The gap of an oxide of Zn, Cd, In or tetravalent Sn in r²SCAN is often half the real one."], "structure": {"cell": {"a": 6.968, "b": 9.608, "c": 7.46, "beta": 112.56}, "sites": [["Ba", "4e", 0, 0.337, 0.25], ["Zn", "4e", 0, 0.6939, 0.25], ["Te", "4a", 0, 0, 0], ["O", "4e", 0, 0.0599, 0.25], ["O", "8f", 0.0904, 0.1853, 0.587], ["O", "8f", 0.2153, 0.4384, 0.9203]], "relaxed_in": "r²SCAN", "starting_structure": "a calculated one from the Alexandria database"}, "values": {"conductivity_W_per_m_K": null}, "ground_state": {"method": "r²SCAN", "program": "our DFT code", "energy_above_hull_meV_per_atom": 26, "magnetic_order": "none"}, "notes_on_the_results": {"notes": ["No conductivity was calculated, since the Boltzmann equation needs every phonon to be real.", "There are imaginary modes at 2 of the 6 wavevectors that were calculated. The lowest calculated mode is 33i cm⁻¹ at Γ. It has 51% of its kinetic energy on O, 27% on Ba and 22% on Zn. O moves furthest. So the crystal would distort at 0 K, unless zero-point motion prevents it. Heat can make such a structure stable, which harmonic phonons can't show. The interpolation between the waves goes down to 47i cm⁻¹, which may be its own error."]}, "run_times": {"this_property": ["Our DFT code, r²SCAN single point (16 atoms, 128 k-points): 23 s on 4 vCPUs (AMD EPYC).", "Our DFT code, r²SCAN single point, 121 runs: from 10 s (16 atoms, 128 k-points) to 32 s (32 atoms, 64 k-points) on 16 vCPUs (AMD EPYC), summing to 44 min.", "Our DFT code, r²SCAN DFPT permittivity and Born charges with their ground state (16 atoms, 84 k-points, further k-points of its own for the field's response): 28 s on 16 vCPUs (AMD EPYC).", "phonopy, phonon spectrum and thermal properties from given force constants (16 atoms): 5 s on 4 vCPUs (AMD EPYC).", "phonopy, phonon density of states from given force constants (16 atoms): 2 s on 4 vCPUs (AMD EPYC).", "Together these used 12 vCPU-hours."]}}